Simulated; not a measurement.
{"formula": "Mg2NiRh", "space_group": "Fm-3m", "property": "Bader charges", "method": {"name": "r²SCAN, with Bader's analysis of the density", "program": "our DFT code", "known_error": "In our tests on over 100 crystals, our DFT code's and VASP's mean charges of an element differed by 0.01 e in the median, and by about 0.3 e at most, in perchlorates, where our DFT code's match a calculation with all the electrons."}, "notes": ["A Bader charge is not an oxidation state: in a salt it's usually smaller, and in an alloy it also counts how the atoms share the space.", "Our own script averages the atoms' charges, and gives any maximum of the density on a bond between two like atoms of a non-metal or metalloid to those atoms.", "Electrons between the atoms, as in an electride, count as an atom's unless the density has a maximum there."], "values": {"mean_charges_e": {"Mg": 1.57, "Ni": -1.12, "Rh": -2.02}, "mean_basin_volumes_Å3": {"Mg": 5.2, "Ni": 19.6, "Rh": 26.8}}, "structure": {"cell": {"a": 6.099}, "sites": [["Mg", "8c", 0.25, 0.25, 0.25], ["Ni", "4a", 0, 0, 0], ["Rh", "4b", 0.5, 0.5, 0.5]], "relaxed_in": "r²SCAN", "starting_structure": "a calculated one from the Alexandria database"}, "ground_state": {"method": "r²SCAN", "program": "our DFT code", "energy_above_hull_meV_per_atom": 21, "magnetic_order": "none"}, "run_times": {"this_property": ["Our DFT code, r²SCAN single point with Bader charges (4 atoms, 16×16×16 k-mesh): 9 s on 4 vCPUs (AMD EPYC)."]}}